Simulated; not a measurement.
{"material": "amorphous Ge₂₉Sb₂₀Se₅₁", "family": "selector and phase-change alloys", "design": {"base": "Se", "second": "Sb", "second_percent": 20, "third": "Ge", "third_percent": 29, "fourth": null, "fourth_percent": 0}, "nominal_atomic_percent": {"Ge": 29.0, "Sb": 20.0, "Se": 51.0}, "method": "One cell of this glass, which learned potentials quenched from the melt and DFT then relaxed. One cell's values scatter about the glass's. The melts were cooled under a load, which was chosen to bring six trial glasses near their measured densities. So fast a quench leaves more disorder than a real glass has, and the composition may really crystallise or unmix. VASP then calculated the cells in r²SCAN+rVV10 at one k-point, without spin. A cell counts as relaxed if no force is over 0.15 eV/Å. A learned potential proposes how the ions follow a strain or a field, and directions in which it slides are pinned. That can leave one cell's modulus a fifth too high. The moduli are Voigt's averages, an upper bound. Neighbours are counted within 0.4 Å of the sum of their covalent radii but not across four-membered rings, and their means are over the atoms. The mean bond length averages each kind of bond's median. The formation energy is from the elements' crystals and molecules, whose runs had their own cutoff and k-meshes, with no correction. The electrons' responses are plain r²SCAN's. The spectrum is of independent electrons on a finer mesh, with the empty bands raised by HSE06's shift. Tauc's line is fitted where α is 100,000 to 400,000 per cm. The index is at 1550 nm, from that spectrum alone. The index leaves out the defects' absorption, below the Tauc gap or under 0.25 eV in r²SCAN. A nearly gapless cell's index can be a fifth from the others'.", "check_against_measurements": {"summary": "Against measurements on chalcogenide films and glasses, this method's mean error, and its root-mean-square error in a change, were: density 3% low and 4% (32 cases, and 1 with no value); Young's modulus 14% low and 20% (32 cases); index 7% high and 11% (18 cases); dielectric constant κ 4% high and 24% (8 cases, and 2 with no value); Tauc gap 22% low and 29% (27 cases). Over amorphous materials of all sorts, they were 1% high and 2% for 50 bond lengths, and 1% high and 13% for 53 coordination numbers. Between like materials the Tauc gap did no better than predicting no change. There were too few cases to judge dielectric constant κ. No formation energy or thermal conductivity was compared.", "properties": {"density": {"bar": "met", "least_change_taken_as_resolved": "10%"}, "Young's modulus": {"bar": "missed, with an error in a change of 20%, against a bar of 13% and 44% for predicting no change", "least_change_taken_as_resolved": "22%"}, "refractive index": {"bar": "missed, with an error in a change of 11%, against a bar of 3.5% and 22% for predicting no change", "least_change_taken_as_resolved": "13%"}, "mean bond length": {"bar": "missed, with an error in a change of 2.7% among films, against a bar of 2% and 22% for predicting no change", "least_change_taken_as_resolved": "4%"}, "mean coordination number": {"bar": "missed, with an error in a change of 13% (15% among films), against a bar of 10% and 69% for predicting no change", "least_change_taken_as_resolved": "17%"}}, "failed": {"Tauc gap, between like materials": "an error in a change of 29%, against a bar of 9% and 24% for predicting no change"}}, "atoms_in_the_cell": {"Ge": 29, "Sb": 20, "Se": 51}, "density_g_per_cm3": 4.789, "youngs_modulus_gpa": 20.619, "mean_coordination": 2.78, "mean_bond_length_angstrom": 2.529, "formation_energy_ev_per_atom": -0.127, "static_dielectric_constant": 17.871, "refractive_index": 3.355, "tauc_gap_ev": 0.929, "bulk_modulus_gpa": 14.953, "shear_modulus_gpa": 8.117, "electronic_dielectric_constant": 10.013, "hse06_gap_between_levels_at_gamma_ev": 0.911, "failures": [], "structure_from_the_learned_potential": {"cubic_cell_side_angstrom": 14.37, "positions_angstrom": {"Ge": [[6.8, 7.647, 4.931], [14.319, 12.413, 13.011], [1.172, 10.846, 10.848], [5.749, 1.816, 2.583], [13.432, 2.35, 13.687], [1.653, 14.184, 12.37], [3.939, 7.506, 8.626], [6.545, 0.677, 6.194], [12.121, 10.042, 10.694], [6.292, 10.892, 0.013], [6.793, 2.628, 4.706], [8.54, 4.44, 4.473], [8.323, 9.149, 2.132], [9.857, 9.804, 13.657], [13.274, 0.741, 6.412], [3.055, 12.032, 0.546], [11.326, 2.095, 3.866], [10.454, 7.392, 14.239], [12.737, 6.457, 0.495], [9.546, 5.879, 6.259], [10.597, 6.463, 9.574], [9.683, 4.38, 12.266], [1.101, 8.432, 13.447], [3.421, 7.445, 12.021], [3.128, 1.938, 5.625], [0.462, 7.708, 2.741], [13.462, 1.937, 9.986], [13.25, 0.745, 2.861], [8.284, 12.07, 11.187]], "Sb": [[1.319, 5.372, 5.358], [3.463, 4.163, 10.009], [6.806, 6.203, 10.884], [1.178, 7.799, 6.936], [1.773, 3.572, 7.615], [4.126, 12.86, 4.533], [12.038, 9.463, 4.578], [6.682, 2.614, 13.84], [10.571, 0.716, 11.825], [1.738, 5.043, 0.846], [0.539, 9.52, 4.697], [3.859, 5.634, 3.927], [13.899, 5.176, 2.826], [14.16, 11.548, 7.508], [11.793, 9.903, 7.414], [5.024, 13.654, 12.135], [10.528, 12.764, 4.262], [8.321, 12.5, 7.854], [11.939, 6.644, 5.253], [12.817, 7.296, 7.89]], "Se": [[4.915, 8.717, 10.563], [0.419, 0.341, 4.655], [4.877, 3.525, 1.222], [0.766, 11.886, 0.951], [10.118, 12.341, 9.73], [10.282, 4.009, 2.865], [6.455, 8.546, 0.839], [11.709, 5.048, 11.275], [8.257, 0.69, 7.813], [5.456, 5.288, 8.738], [4.917, 5.515, 12.549], [13.479, 8.736, 1.011], [7.828, 9.712, 4.366], [9.417, 0.691, 3.836], [6.893, 0.464, 1.028], [4.935, 3.807, 5.697], [0.426, 1.603, 1.29], [4.388, 0.505, 7.204], [3.657, 0.731, 3.252], [14.231, 8.702, 11.224], [13.978, 4.089, 8.925], [3.972, 10.644, 13.252], [2.118, 6.389, 10.09], [4.455, 7.871, 5.142], [7.741, 7.235, 7.057], [8.498, 13.752, 12.833], [8.585, 6.04, 13.572], [7.915, 9.935, 12.18], [3.392, 14.353, 14.185], [11.614, 11.12, 12.862], [0.234, 5.995, 13.247], [6.696, 13.08, 4.807], [3.017, 13.61, 10.482], [10.094, 2.511, 13.692], [0.961, 2.084, 11.881], [11.652, 13.324, 6.595], [10.066, 4.569, 8.124], [13.48, 12.137, 10.016], [6.428, 12.156, 9.683], [7.063, 5.917, 3.296], [12.338, 12.944, 2.449], [4.41, 11.348, 2.383], [1.896, 10.29, 8.48], [9.303, 11.1, 1.241], [2.618, 7.405, 1.666], [0.357, 0.583, 8.271], [12.15, 2.8, 6.0], [7.929, 3.761, 10.839], [12.495, 0.015, 13.496], [10.035, 7.515, 2.225], [5.197, 1.845, 11.831]]}}, "structure_relaxed_by_dft": {"cubic_cell_side_angstrom": 14.376, "positions_angstrom": {"Ge": [[6.684, 7.711, 4.896], [0.005, 12.296, 12.99], [1.365, 10.625, 10.819], [5.635, 1.772, 2.576], [13.33, 2.385, 13.26], [1.7, 14.083, 12.302], [3.969, 7.098, 8.704], [6.542, 0.85, 6.262], [12.285, 10.093, 10.657], [5.951, 11.043, 0.536], [6.599, 2.717, 4.676], [8.4, 4.469, 4.509], [8.34, 9.221, 2.158], [9.816, 9.867, 13.598], [13.298, 0.7, 6.15], [2.901, 12.119, 0.703], [11.171, 2.201, 3.858], [10.464, 7.532, 14.208], [12.707, 6.435, 0.326], [9.367, 5.888, 6.338], [10.717, 6.466, 9.6], [9.805, 4.365, 12.424], [1.167, 8.408, 13.456], [3.551, 7.504, 12.212], [2.778, 2.24, 6.073], [0.423, 7.754, 2.65], [13.575, 1.786, 9.675], [12.983, 0.969, 2.622], [8.462, 12.081, 11.097]], "Sb": [[1.293, 4.941, 5.034], [3.483, 3.958, 10.651], [6.904, 6.171, 11.046], [1.26, 7.32, 6.684], [2.222, 4.055, 8.044], [4.029, 13.208, 4.864], [12.054, 9.408, 4.676], [6.732, 2.561, 13.829], [10.491, 0.755, 11.764], [1.594, 4.945, 0.892], [0.562, 9.386, 4.726], [3.848, 5.67, 3.775], [13.81, 5.274, 2.861], [14.376, 11.384, 7.548], [11.915, 9.776, 7.543], [5.062, 13.47, 12.186], [10.45, 12.838, 4.043], [8.561, 12.813, 7.791], [11.798, 6.586, 5.323], [12.925, 7.139, 7.905]], "Se": [[4.901, 8.619, 10.514], [0.253, 0.369, 4.244], [4.874, 3.495, 1.155], [0.594, 12.133, 1.044], [10.334, 12.59, 9.71], [10.116, 4.075, 2.845], [6.4, 8.635, 0.971], [11.783, 4.964, 11.297], [8.286, 0.994, 7.866], [5.473, 4.934, 9.161], [5.189, 5.75, 12.939], [13.419, 8.745, 0.915], [7.903, 9.71, 4.445], [9.295, 0.771, 3.96], [6.872, 0.434, 1.07], [4.824, 3.96, 5.741], [0.135, 1.941, 1.08], [4.39, 0.53, 7.248], [3.551, 0.84, 3.292], [14.223, 8.583, 11.197], [14.158, 4.009, 8.892], [3.825, 10.606, 13.519], [2.244, 6.291, 10.425], [4.326, 7.985, 4.942], [7.441, 7.144, 7.06], [8.642, 13.659, 12.866], [8.67, 5.998, 13.73], [8.099, 9.912, 11.938], [3.415, 14.359, 14.138], [11.684, 11.105, 12.857], [0.326, 5.932, 13.181], [6.628, 13.18, 4.973], [3.121, 13.417, 10.467], [10.217, 2.446, 13.82], [1.023, 1.943, 11.664], [11.788, 13.182, 6.301], [9.88, 4.603, 8.238], [13.763, 12.132, 10.052], [6.654, 12.246, 9.563], [7.06, 6.028, 3.247], [11.913, 13.318, 1.968], [4.198, 11.419, 2.557], [2.015, 10.051, 8.466], [9.231, 11.185, 1.168], [2.598, 7.334, 1.561], [0.515, 0.557, 7.884], [12.079, 2.75, 6.013], [8.031, 3.724, 11.029], [12.579, 14.346, 13.207], [10.082, 7.629, 2.217], [5.532, 1.59, 11.687]]}}, "run_times": ["melt and quench on a learned NEP in LAMMPS, and an anneal on PET-MAD-S 1.6, 6 runs (100 atoms): 732 to 831 s each on 4 vCPUs (Intel Xeon).", "r²SCAN+rVV10 relaxation in VASP, 6 runs (100 atoms): 539 to 1,952 s each on 16 vCPUs (AMD EPYC, Intel Xeon).", "r²SCAN response to a field in VASP, 4 runs (100 atoms): 1,184 to 2,328 s each on 16 vCPUs (AMD EPYC, Intel Xeon).", "r²SCAN+rVV10 force constants in VASP, 4 runs (100 atoms): 386 to 722 s each on 16 vCPUs (AMD EPYC, Intel Xeon).", "r²SCAN+rVV10 elastic constants in VASP, 6 runs (100 atoms): 698 to 1,318 s each on 16 vCPUs (AMD EPYC, Intel Xeon).", "HSE06 levels in VASP, 4 runs (100 atoms): 155 to 222 s each on 16 vCPUs (AMD EPYC, Intel Xeon).", "r²SCAN optical spectrum in VASP, 4 runs (100 atoms): 386 to 682 s each on 16 vCPUs (AMD EPYC, Intel Xeon)."]}